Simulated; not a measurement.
{"formula": "LaOBr", "space_group": "P4/nmm", "property": "relaxed structure and formation energy", "method": {"name": "r²SCAN", "program": "dft", "known_error": "On oxides and halides in our tests, it missed measured formation enthalpies by 0.07 eV per atom and volumes by 1% on average. Its competing phases and elements may have used any of our builds. Put on one zero, their energies agreed within 0.13 meV per atom in nine of ten, but about one magnetic run in fifty ended in another state."}, "notes": ["A learned potential took the relaxation's first steps, and DFT finished it. No distortion of lower symmetry was looked for, except any that an order of spins or orbitals brings, so the crystal may be unstable against one.", "The hull is built from a list of measured and predicted phases of these elements, in the same method. Most of those were relaxed by a learned potential and then loosely by DFT, which in a few left the potential's cell as it was.", "The formation energy is relative to double hcp La, O₂ molecules and solid Br₂.", "Our list of phases has no other structure of this formula, so none was compared.", "The gap in r²SCAN is typically 20 to 30% too narrow, by our tests."], "values": {"formation_energy_eV_per_atom": -3.295, "energy_above_hull_meV_per_atom": 0, "cohesive_energy_eV_per_atom": 6.0, "band_gap_eV": 4.29, "gap_is_direct": true, "least_direct_gap_eV": 4.29, "density_g_per_cm3": 5.94, "volume_Å3_per_atom": 21.87, "magnetic_order": "none", "dimensions_of_bonding": 3, "is_polar": false, "nearest_neighbours_Å": {"La–O": 2.39, "La–Br": 3.3}, "neighbours": {"La": "4 O at 2.39 Å and 5 Br (4 at 3.30 and 1 at 3.71 Å) [1 more Br at 3.93 Å]", "O": "4 La at 2.39 Å", "Br": "5 La (4 at 3.30 and 1 at 3.71 Å)"}, "shortest_distances_of_other_pairs_Å": {"La–La": 3.79}, "lowest_mixture_of_other_formulas": [{"formula": "La3O4Br", "space_group": "Cmcm", "share_of_atoms": 0.667, "formation_energy_eV_per_atom": -3.549, "structure_is_by_analogy": true}, {"formula": "LaBr3", "space_group": "P6_3/m", "share_of_atoms": 0.333, "formation_energy_eV_per_atom": -2.303, "structure_is_from": "the Materials Project"}], "energy_above_that_mixture_meV_per_atom": -161}, "measured": ["Measured at an unlisted temperature: a = 4.159 Å and c = 7.392 Å (Haeuseler and Jung, Materials Research Bulletin 21, 1291, 1986; COD 1530049). The relaxed volume is 2.6% larger. In the measured cell, the relaxed fractional coordinates put every atom within 0.06 Å of its measured place.", "The measured optical gap is 5.35 eV, at an unstated temperature, by diffuse reflectance, on a powder, taken here to be of the form with space group P4/nmm (Park and co-authors).", "The measured lowest 4f–5d absorption of dilute Ce³⁺ in this crystal is 3.47 eV (assessed by Dorenbos, Journal of Materials Chemistry C, 2023).", "The measured Stokes shift of dilute Ce³⁺ in this crystal is 0.43 eV (assessed by Dorenbos, Journal of Materials Chemistry C, 2023).", "The measured higher 5d–4f emission band of dilute Ce³⁺ in this crystal is 3.04 eV, from the absorption and Stokes shift (assessed by Dorenbos, Journal of Materials Chemistry C, 2023).", "Measured: density 6.11 g/cm³ (PbFCl type, X-ray density from lattice constants, X-ray diffraction).", "Measured: volume 21.31 Å³/atom (diffraction).", "Measured: volume 21.07 Å³/atom (diffraction)."], "structure": {"origin_choice": 2, "cell": {"a": 4.142, "c": 7.647}, "sites": [["La", "2c", 0.25, 0.25, 0.1572], ["O", "2a", 0.75, 0.25, 0], ["Br", "2c", 0.25, 0.25, 0.6427]], "relaxed_in": "r²SCAN", "before_relaxation": {"source": "a measured one from the Crystallography Open Database", "space_group": "P4/nmm", "origin_choice": 2, "cell": {"a": 4.159, "c": 7.392}, "sites": [["La", "2c", 0.25, 0.25, 0.1622], ["O", "2a", 0.75, 0.25, 0], ["Br", "2c", 0.25, 0.25, 0.6349]]}}, "notes_on_the_results": {"notes": ["Through its 4 O and 5 Br, La shares faces with 4 La, edges with 8 La, and corners with 4 La.", "The strongest bonds, judged by their lengths, form a three-dimensional network, which would be layers without the La–Br bonds of 3.71 Å or more.", "The relaxed crystal is itself among the listed phases, one from the Materials Project, and the Materials Project or the COD lists a sample in its space group.", "No moments survive from a start with parallel spins.", "The band gap is direct, at Γ."]}, "run_times": {"relaxation_and_ground_state": ["r²SCAN single point, 2 runs (6 atoms): 7 s (294 k-points) and 9 s (64 k-points, spin-polarised) on 4 vCPUs (AMD EPYC).", "r²SCAN relaxation (6 atoms, 64 k-points, 6 steps): 6 s on 4 vCPUs (AMD EPYC).", "r²SCAN single point with band energies, 2 runs (6 atoms, 64 k-points): 4 s (bands at 7 k-points) and 5 s (bands at 63 k-points) on 4 vCPUs (AMD EPYC).", "Together these used 2.1 vCPU-minutes."]}}